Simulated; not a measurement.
{"formula": "GdSiO", "space_group": "R-3m", "property": "magnetocrystalline anisotropy and orbital moments", "method": {"name": "r²SCAN with spin–orbit coupling, in the projected form, by second variation, and then self-consistently", "program": "dft", "known_error": "On insulators of Gd and Eu in our tests, the results that passed our checks missed the measured anisotropy by up to 0.4 meV for each such atom. r²SCAN has no unique form for spins that can tilt. On 60 random magnets with small cells, in the DFT code but with older PAW data and coarser k-meshes, the spin–orbit part in its multicollinear form, which we trust less, differed from the projected form's by a median of 21%, and had the other sign for 6."}, "notes": ["These values belong to the calculated collinear order, which may well not be the real one, and another order would have others.", "A half-filled f shell has next to no orbital moment, so its own anisotropy is small. In our tests on gadolinium and on compounds of it and of europium, the results that passed our checks missed the measured anisotropy by up to 0.4 meV for each such atom in insulators, in r²SCAN, and by up to 1.8 in metals, in PBEsol.", "The anisotropy is for 0 K, and includes the dipolar energy. We haven't tested the orbital moments against measurements.", "The remaining notes are on the crystal's structure and ground state.", "r²SCAN can choose the wrong magnetic order, or give one to a crystal that really has none."], "values": {"anisotropy_constant_MJ_per_m3": 0.36, "anisotropy_energy_meV_per_magnetic_atom": 0.12, "easy_axis": "[0.50 1 0.60]", "hard_axis": "[0.50 1 −0.03]", "direction_is_clear_of_the_known_error": false, "orbital_moments_μB": {"spins along [0.50 1 0.60]": {"Gd": 0.023}, "spins along a": {"Gd": 0.019}}}, "structure": {"cell": {"a": 3.823, "c": 25.344}, "sites": [["Gd", "6c", 0, 0, 0.2244], ["Si", "6c", 0, 0, 0.3523], ["O", "6c", 0, 0, 0.1316]], "relaxed_in": "r²SCAN", "starting_structure": "a guess, made by putting other elements into another crystal's structure, and relaxing or resizing it with learned potentials"}, "ground_state": {"method": "r²SCAN", "program": "dft", "energy_above_hull_meV_per_atom": 0, "magnetic_order": "antiferromagnetic"}, "notes_on_the_results": {"notes": ["In the calculated order, spins are opposed in 2/3 of the Gd–Gd pairs at 3.67 Å and in 2/3 at 3.82 Å. The real crystal's pattern can be another.", "Spin–orbit coupling is added to the collinear state by second variation, and then self-consistently. In r²SCAN the spin moments within atomic spheres are Gd ±6.84 μB. Without spin–orbit coupling, and on a rough k-mesh, the gap is about 0.9 eV. With the coupling, the narrowest in the self-consistent runs is 0.74 eV.", "The easiest direction comes out as [0.50 1 0.60]. Spins along a cost 0.121 meV per magnetic atom more, and along [0.50 1 −0.03], the hardest, 0.299. The barrier between the first two is K = 0.363 MJ/m³, to within about 0.003 from the k-points and their smearing. K is less than semilocal functionals can miss by for half-filled f shells, so which direction is easier isn't settled. The order has less symmetry than the crystal, and this is for the domain whose spins are reversed by the shortest step along [110] and kept by that along a.", "In meV per magnetic atom, the energy along a less that along [0.50 1 0.60] is made of +0.177 from spin–orbit coupling in second variation, −0.016 from making it self-consistent and −0.040 from the dipolar fields between the atoms (without a sample's shape). Half the change in each element's spin–orbit energy is Gd +0.182, Si −0.010, O +0.000. That splits what two elements cause together equally between them, and would add up to the first part if second order were exact.", "Orbital moments are means over a site's atoms, projected on orthogonalised (Löwdin) atomic orbitals, in second variation, and positive where parallel to the atom's spin.", "The dipolar part is summed over the spin density of the run without spin–orbit coupling. It leaves out each atom's field on itself, taking an atom to be all the points that lie nearest to it. With touching spheres as the atoms, it would be −0.038 meV per magnetic atom, in place of −0.040.", "In its projected form, r²SCAN sees the spin density only along the direction that is being tested, so a tilt of the spins away from that direction has no exchange field.", "The finest k-mesh has 576 points, with a smearing of 0.05 eV. The directions are compared by their free energies at that smearing. The PAW data and the cutoff, of 594 eV, are the defaults of the DFT code.", "The remaining notes are on the crystal's structure and ground state.", "At its size, the gap in r²SCAN is typically 20 to 40% too narrow, by our tests, and can be under half the real one."]}, "run_times": {"this_property": ["r²SCAN single point (12 atoms, 72 k-points, spin-polarised): 7 s on 16 vCPUs (Intel Xeon).", "NumPy and SciPy, dipolar sum over the spin density: 3 s on 16 vCPUs (Intel Xeon).", "r²SCAN single point with force-theorem magnetic anisotropy, continued from the converged state (12 atoms, 72 k-points, 576-point k-mesh for the non-self-consistent bands, spin-polarised): 66 s on 16 vCPUs (Intel Xeon).", "r²SCAN+SOC single point, 4 runs (12 atoms, 576 k-points, non-collinear): 2.0 to 2.1 min each on 16 vCPUs (Intel Xeon), summing to 8.2 min.", "Together these used 2.5 vCPU-hours."]}}